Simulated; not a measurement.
{"formula": "Ca2BiTaO6", "space_group": "Cmc2_1", "property": "elastic stiffness", "method": {"name": "r²SCAN, from the stresses under strains of about 1% with the atoms relaxed, at 0 K", "program": "dft", "known_error": "In our tests of r²SCAN on semiconductors and insulators without moments, the bulk modulus was typically 6% from the measured one (167 crystals), and the shear modulus 4%, mostly too high (57)."}, "notes": ["The constants are the independent ones, in Voigt's notation, with x along a and y in the plane of a and b.", "The first three moduli are a polycrystal's, as Hill's means of Reuss's and Voigt's bounds, and they give the sound speeds and the Debye temperature. The hydrostatic bulk modulus is a single crystal's, in the limit of zero pressure. The minimum conductivity is Cahill's estimate of what vibrations alone would carry in the same solid fully disordered, at high temperature, and isn't the crystal's.", "An elastically stable crystal can still have unstable vibrations.", "The values leave out spin–orbit coupling.", "The remaining notes are on the crystal's structure and ground state.", "With spin–orbit coupling a gap in r²SCAN is usually too narrow, so it needn't be nearer the real one than the gap without."], "caution": "Some of these results are doubtful; see the notes after them.", "values": {"bulk_modulus_GPa": 60.6, "shear_modulus_GPa": 27.4, "young_modulus_GPa": 71.5, "poisson_ratio": 0.3, "elastically_stable": true, "elastic_constants_GPa": {"C11": 137, "C12": 21.4, "C13": 46.1, "C22": 74.4, "C23": 34.1, "C33": 179, "C44": 27.7, "C55": 27.5, "C66": 9.8}, "density_g_per_cm3": 6.09, "hydrostatic_bulk_modulus_GPa": 55.3, "bulk_modulus_bounds_GPa": [55.3, 66.0], "shear_modulus_bounds_GPa": [22.6, 32.3], "universal_anisotropy_index": 2.3, "bulk_over_shear_modulus": 2.21, "young_moduli_along_x_y_z_GPa": [123, 66.6, 153], "linear_compressibilities_along_x_y_z_per_TPa": [4.83, 11.0, 2.24], "longitudinal_sound_speed_km_per_s": 3.99, "transverse_sound_speed_km_per_s": 2.12, "mean_sound_speed_km_per_s": 2.37, "debye_temperature_K": 283, "minimum_lattice_thermal_conductivity_W_per_m_K": 0.74}, "structure": {"cell": {"a": 9.001, "b": 12.147, "c": 5.649}, "sites": [["Ca", "8b", 0.197, 0.1042, 0], ["Bi", "4a", 0, 0.4129, 0.0173], ["Ta", "4a", 0, 0.1863, 0.4616], ["O", "4a", 0, 0.0502, 0.3127], ["O", "4a", 0, 0.1843, 0.7918], ["O", "8b", 0.1518, 0.4943, 0.7554], ["O", "8b", 0.1644, 0.2534, 0.3316]], "relaxed_in": "r²SCAN", "starting_structure": "a calculated one from the Open Quantum Materials Database"}, "ground_state": {"method": "r²SCAN", "program": "dft", "energy_above_hull_meV_per_atom": 69, "magnetic_order": "none"}, "notes_on_the_results": {"notes": ["The crystal is so anisotropic that its polycrystal's shear modulus, and what follows from that, is only a rough guide.", "The remaining notes are on the crystal's structure and ground state.", "Without spin–orbit coupling, a wide gap in r²SCAN of an oxide of Bi is typically within about 10% of the measured edge of absorption."]}, "run_times": {"this_property": ["r²SCAN relaxation in a fixed cell for the elastic constants, 7 runs (20 atoms, 75 k-points): from 19 s (3 steps) to 31 s (6 steps) on 16 vCPUs (AMD EPYC), summing to 3.1 min."]}}